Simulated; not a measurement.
{"material": "amorphous Zr₀.₈Hf₀.₂O₂ on SiGe", "family": "amorphous insulators on silicon, germanium and other cubic channels", "design": {"channel": "SiGe", "host": "Zr", "guest": "Hf", "share": 0.2, "nitrogen": 0}, "what": "one periodic stack of amorphous Zr₀.₈Hf₀.₂O₂ and SiGe(001), with two interfaces", "formula": "Hf8Zr32Ge44O96Si44", "method": "A stack is periodic, with two abrupt interfaces on SiGe(001), and has no native oxide, interlayer, hydrogen or fixed charge. The insulator has just enough extra anions to take the electrons of the faces' cut bonds. The channel is an unstrained, ordered cell of eight atoms, and not a random alloy. The insulator was melted and quenched between the faces by the learned potential PET-MAD, with every mass set to 25 u, under restraints that keep the channel whole, its back bonds free of anions, the anions apart and the film unpolarised. Then r²SCAN relaxed it for up to about eight steps at one k-point, with the channel's inner planes held, and lined up the two sides by the potentials at their atoms. The insulator's edges are medians over 6 cells of the glass alone, which PET-MAD quenched and r²SCAN relaxed. They are from PBE0 with 1/ε∞ of exact exchange, in one snapshot of PET-MAD's zero-point and 300 K vibrations. The channel's edges are HSE06's at r²SCAN's lattice, with the valence edge raised as spin–orbit coupling raises r²SCAN's. The code is our DFT code, but for the channel's lattice and spin–orbit shift and the glass's ε∞, which are VASP's.", "check_against_measurements": {"summary": "This method failed its check, against internal photoemission from one group on 12 channels and photoemission from seven groups on silicon. Between channels, a change in the insulator's conduction edge over the channel's valence edge was 0.68 eV off (root mean square), where 0.5 was allowed and predicting no change gives 0.70. A change of insulator was 0.69 eV off for electrons, against 0.64, and 0.87 for holes, against 0.92. Without silica, both were about twice as far off as predicting no change. Against internal photoemission, the conduction edges of insulators other than silica lay 0.5 eV too low on silicon, on average, and 0.5 eV too high on germanium. Barriers for holes were 0.7 eV too high on average, and Al₂O₃'s and HfO₂'s on silicon 0.9 to 2.3 eV too high. Nine of the alloy channels weren't compared, SiGe among them. The channel's gap, which the barrier for electrons subtracts, is unchecked, as are the density, the permittivity and the bonds.", "properties": {}}, "caveats": ["The potential feels no long-range field, and it sets where the ions near the interface end up, and so the interface's dipole. Melting eight pairs again in r²SCAN moved their mean barriers by up to 0.7 eV, and the standard errors leave that out.", "A stack has a gap if r²SCAN gives it over 0.3 eV at its one k-point. The others are averaged in, and the mean is unsound if they are the majority.", "By our own rule, a cell is partly crystallised if its cations' strongest Bragg peak is over half a perfect crystal's. Glassy ones have 0.15 to 0.4 of it, and some lie between.", "The hybrid's gaps of these glasses can miss those of real films by about 2 eV either way. Silica's is 9.9 eV against a measured 8.9 (Afanas'ev and Stesmans, 2000)."], "this_stack": {"electron_barrier_ev": 1.456, "hole_barrier_ev": 3.186, "r2scan_gap_at_one_k_point_ev": 1.111}, "mean_of_all_stacks": {"electron_barrier_ev": 1.478, "hole_barrier_ev": 3.165, "percent_with_a_gap": 90.0}, "partly_crystallised": false, "strongest_bragg_peak_of_the_cations": 0.241, "mean_atom_of_the_channel_faces": {"bonds_to_insulator_anions": 2.0, "bonds_to_insulator_cations": 0.0, "bonds_along_the_face": 0.0, "share_with_under_four_bonds": 0.0}, "largest_force_left_ev_angstrom": 0.076, "quench_ps": 14.4, "structure_from_learned_potential": {"lattice_angstrom": [[11.106, 0.0, 0.0], [0.0, 11.106, 0.0], [0.0, 0.0, 30.5]], "sites_fractional": [["Si", 0.9805, 0.9717, 0.4557], ["Ge", 0.2684, 0.2701, 0.4529], ["Si", 0.9864, 0.4783, 0.4539], ["Ge", 0.2692, 0.7626, 0.4558], ["Si", 0.4812, 0.9687, 0.4582], ["Ge", 0.779, 0.2689, 0.454], ["Si", 0.4841, 0.4699, 0.456], ["Ge", 0.7695, 0.7637, 0.4536], ["Si", 0.1225, 0.3751, 0.408], ["Ge", 0.383, 0.1174, 0.4124], ["Si", 0.121, 0.8709, 0.4106], ["Ge", 0.3861, 0.6181, 0.4111], ["Si", 0.6234, 0.3702, 0.4103], ["Ge", 0.8869, 0.1207, 0.41], ["Si", 0.6179, 0.8699, 0.4103], ["Ge", 0.8838, 0.6215, 0.4093], ["Si", 0.0044, 0.2477, 0.3637], ["Ge", 0.2463, 0.0011, 0.366], ["Si", 0.0044, 0.7475, 0.364], ["Ge", 0.2473, 0.5038, 0.3647], ["Si", 0.5033, 0.2447, 0.3652], ["Ge", 0.7449, 0.0017, 0.366], ["Si", 0.5026, 0.7468, 0.3642], ["Ge", 0.7456, 0.5011, 0.3652], ["Si", 0.1223, 0.125, 0.3186], ["Ge", 0.3778, 0.375, 0.3186], ["Si", 0.1223, 0.625, 0.3186], ["Ge", 0.3778, 0.875, 0.3186], ["Si", 0.6223, 0.125, 0.3186], ["Ge", 0.8778, 0.375, 0.3186], ["Si", 0.6223, 0.625, 0.3186], ["Ge", 0.8778, 0.875, 0.3186], ["Si", 0.0027, 0.0, 0.2731], ["Ge", 0.2472, 0.25, 0.2731], ["Si", 0.0027, 0.5, 0.2731], ["Ge", 0.2472, 0.75, 0.2731], ["Si", 0.5027, 0.0, 0.2731], ["Ge", 0.7472, 0.25, 0.2731], ["Si", 0.5027, 0.5, 0.2731], ["Ge", 0.7472, 0.75, 0.2731], ["Si", 0.1223, 0.375, 0.2276], ["Ge", 0.3778, 0.125, 0.2276], ["Si", 0.1223, 0.875, 0.2276], ["Ge", 0.3778, 0.625, 0.2276], ["Si", 0.6223, 0.375, 0.2276], ["Ge", 0.8778, 0.125, 0.2276], ["Si", 0.6223, 0.875, 0.2276], ["Ge", 0.8778, 0.625, 0.2276], ["Si", 0.0027, 0.25, 0.1821], ["Ge", 0.2472, 0.0, 0.1821], ["Si", 0.0027, 0.75, 0.1821], ["Ge", 0.2472, 0.5, 0.1821], ["Si", 0.5027, 0.25, 0.1821], ["Ge", 0.7472, 0.0, 0.1821], ["Si", 0.5027, 0.75, 0.1821], ["Ge", 0.7472, 0.5, 0.1821], ["Si", 0.1223, 0.125, 0.1366], ["Ge", 0.3778, 0.375, 0.1366], ["Si", 0.1223, 0.625, 0.1366], ["Ge", 0.3778, 0.875, 0.1366], ["Si", 0.6223, 0.125, 0.1366], ["Ge", 0.8778, 0.375, 0.1366], ["Si", 0.6223, 0.625, 0.1366], ["Ge", 0.8778, 0.875, 0.1366], ["Si", 0.0043, 0.0014, 0.091], ["Ge", 0.246, 0.2523, 0.0875], ["Si", 0.0036, 0.4991, 0.0889], ["Ge", 0.2493, 0.7511, 0.0914], ["Si", 0.4966, 0.0088, 0.092], ["Ge", 0.7434, 0.2518, 0.0931], ["Si", 0.5038, 0.5011, 0.0896], ["Ge", 0.7507, 0.7465, 0.0893], ["Si", 0.1147, 0.37, 0.04], ["Ge", 0.3891, 0.14, 0.0411], ["Si", 0.1293, 0.8812, 0.0458], ["Ge", 0.3841, 0.6328, 0.0456], ["Si", 0.6227, 0.3709, 0.0448], ["Ge", 0.8794, 0.1336, 0.0505], ["Si", 0.617, 0.8805, 0.0513], ["Ge", 0.8885, 0.6294, 0.0407], ["Si", 0.9704, 0.2529, 0.9951], ["Ge", 0.2754, 0.9929, 0.9992], ["Si", 0.0382, 0.7432, 0.9981], ["Ge", 0.2379, 0.5214, 0.0028], ["Si", 0.5362, 0.2361, 0.991], ["Ge", 0.7317, 0.0205, 0.0101], ["Si", 0.4907, 0.7818, 0.0025], ["Ge", 0.7744, 0.4693, 0.0018], ["O", 0.9893, 0.7544, 0.5543], ["O", 0.6481, 0.4682, 0.7247], ["Zr", 0.9369, 0.9132, 0.8189], ["Zr", 0.2433, 0.3622, 0.714], ["O", 0.9926, 0.7461, 0.8391], ["O", 0.3752, 0.8777, 0.4785], ["O", 0.2335, 0.4898, 0.571], ["O", 0.2932, 0.0281, 0.5558], ["Zr", 0.6596, 0.5857, 0.5452], ["O", 0.504, 0.2764, 0.9401], ["O", 0.7517, 0.187, 0.5999], ["O", 0.6905, 0.5079, 0.9553], ["O", 0.0608, 0.5962, 0.8976], ["O", 0.3195, 0.8814, 0.7267], ["O", 0.1971, 0.1919, 0.6068], ["O", 0.3525, 0.4883, 0.7442], ["O", 0.0722, 0.5403, 0.8009], ["O", 0.0574, 0.0041, 0.5918], ["O", 0.9951, 0.151, 0.9582], ["O", 0.0957, 0.9214, 0.6775], ["Zr", 0.079, 0.0989, 0.6547], ["O", 0.3239, 0.4717, 0.8367], ["Zr", 0.3931, 0.1193, 0.6052], ["O", 0.919, 0.5234, 0.7082], ["Zr", 0.2703, 0.9044, 0.793], ["O", 0.9124, 0.7676, 0.6457], ["O", 0.2963, 0.0795, 0.7686], ["O", 0.8846, 0.3837, 0.4696], ["O", 0.2104, 0.3312, 0.8903], ["O", 0.7654, 0.9816, 0.716], ["O", 0.5134, 0.1527, 0.665], ["O", 0.8332, 0.5681, 0.7931], ["Zr", 0.61, 0.1897, 0.8825], ["Zr", 0.0999, 0.7667, 0.8972], ["O", 0.8, 0.9498, 0.9653], ["O", 0.1399, 0.6435, 0.9846], ["O", 0.7992, 0.4238, 0.6493], ["O", 0.5053, 0.5841, 0.5867], ["O", 0.4019, 0.6884, 0.6688], ["O", 0.5224, 0.7135, 0.7626], ["O", 0.8342, 0.3052, 0.7689], ["O", 0.5588, 0.0247, 0.4975], ["O", 0.755, 0.4434, 0.5548], ["O", 0.2282, 0.7264, 0.5123], ["Zr", 0.8009, 0.6195, 0.6639], ["Zr", 0.1205, 0.1481, 0.7637], ["O", 0.6276, 0.6691, 0.683], ["O", 0.2366, 0.4208, 0.652], ["Hf", 0.4219, 0.3443, 0.7939], ["O", 0.8615, 0.081, 0.8007], ["O", 0.9569, 0.3969, 0.8592], ["Hf", 0.1231, 0.1249, 0.5449], ["O", 0.1046, 0.9821, 0.7964], ["O", 0.9895, 0.2767, 0.647], ["Zr", 0.6399, 0.9126, 0.8499], ["Zr", 0.1231, 0.3679, 0.6018], ["O", 0.2631, 0.0299, 0.9425], ["Zr", 0.3047, 0.8474, 0.5572], ["O", 0.2754, 0.7837, 0.9024], ["O", 0.7123, 0.6766, 0.6046], ["Zr", 0.68, 0.0785, 0.5429], ["O", 0.2949, 0.7302, 0.8094], ["Zr", 0.3909, 0.4597, 0.6087], ["O", 0.0081, 0.8175, 0.9532], ["O", 0.8073, 0.1541, 0.8921], ["O", 0.6136, 0.8942, 0.6598], ["O", 0.7137, 0.8834, 0.7901], ["Zr", 0.3772, 0.9299, 0.9071], ["Zr", 0.0961, 0.6181, 0.5511], ["O", 0.069, 0.3398, 0.7304], ["Zr", 0.9937, 0.6376, 0.7545], ["O", 0.4219, 0.2967, 0.591], ["O", 0.0437, 0.0239, 0.499], ["Hf", 0.9018, 0.3362, 0.7036], ["O", 0.0324, 0.9475, 0.8792], ["O", 0.4684, 0.825, 0.5746], ["Zr", 0.7091, 0.4371, 0.7879], ["Zr", 0.3709, 0.393, 0.9023], ["O", 0.9918, 0.1086, 0.7162], ["Hf", 0.4899, 0.5823, 0.7172], ["O", 0.8779, 0.3586, 0.9795], ["O", 0.7102, 0.331, 0.8455], ["O", 0.2177, 0.7625, 0.6055], ["O", 0.6395, 0.134, 0.9826], ["O", 0.5521, 0.0164, 0.9007], ["O", 0.4811, 0.4424, 0.6673], ["Zr", 0.9226, 0.5776, 0.8554], ["O", 0.7454, 0.2101, 0.5058], ["O", 0.5456, 0.5275, 0.4983], ["Zr", 0.9094, 0.018, 0.9215], ["O", 0.4832, 0.5426, 0.888], ["O", 0.5599, 0.0597, 0.5915], ["Zr", 0.5704, 0.3071, 0.6993], ["O", 0.7696, 0.6377, 0.8801], ["O", 0.2143, 0.1726, 0.6969], ["O", 0.5942, 0.2701, 0.7674], ["O", 0.7281, 0.7055, 0.5046], ["O", 0.3195, 0.4679, 0.9581], ["O", 0.8088, 0.742, 0.7171], ["Zr", 0.2322, 0.7915, 0.6758], ["Hf", 0.4339, 0.6348, 0.8276], ["Zr", 0.5465, 0.7449, 0.6259], ["O", 0.534, 0.4947, 0.7998], ["O", 0.4058, 0.2652, 0.7277], ["O", 0.2415, 0.3046, 0.7845], ["O", 0.7328, 0.2077, 0.6966], ["O", 0.3931, 0.8802, 0.983], ["O", 0.211, 0.2281, 0.5036], ["Hf", 0.9244, 0.8821, 0.5919], ["O", 0.5486, 0.0072, 0.7401], ["Hf", 0.8501, 0.3382, 0.5922], ["O", 0.0522, 0.5426, 0.4947], ["Zr", 0.6953, 0.065, 0.6499], ["O", 0.1307, 0.682, 0.7102], ["Zr", 0.6226, 0.6264, 0.9147], ["Zr", 0.141, 0.3892, 0.8347], ["Zr", 0.7048, 0.1046, 0.7641], ["O", 0.8778, 0.0076, 0.6453], ["O", 0.33, 0.9964, 0.6497], ["O", 0.5377, 0.761, 0.8624], ["O", 0.3641, 0.962, 0.8442], ["Zr", 0.3853, 0.0607, 0.7108], ["O", 0.0539, 0.2242, 0.8195], ["O", 0.9743, 0.8266, 0.7595], ["O", 0.4634, 0.2736, 0.8542], ["Zr", 0.8765, 0.2437, 0.8381], ["O", 0.8045, 0.9147, 0.8725], ["O", 0.0051, 0.262, 0.5611], ["O", 0.8704, 0.8834, 0.4687], ["Hf", 0.9204, 0.89, 0.699], ["O", 0.5652, 0.7443, 0.9595], ["O", 0.7822, 0.9463, 0.5621], ["O", 0.629, 0.0909, 0.8266], ["O", 0.3785, 0.3786, 0.4698], ["Zr", 0.6419, 0.8325, 0.7293], ["O", 0.9962, 0.4942, 0.5907]]}, "structure_after_r2scan": {"lattice_angstrom": [[11.106, 0.0, 0.0], [0.0, 11.106, 0.0], [0.0, 0.0, 30.5]], "sites_fractional": [["Si", 0.9776, 0.9722, 0.4547], ["Ge", 0.267, 0.2712, 0.4525], ["Si", 0.9843, 0.4773, 0.453], ["Ge", 0.2675, 0.763, 0.4549], ["Si", 0.48, 0.9682, 0.4573], ["Ge", 0.7771, 0.2687, 0.4537], ["Si", 0.482, 0.4707, 0.4548], ["Ge", 0.7673, 0.7654, 0.4536], ["Si", 0.1218, 0.374, 0.4081], ["Ge", 0.3811, 0.1186, 0.4128], ["Si", 0.1192, 0.8698, 0.4107], ["Ge", 0.3837, 0.6196, 0.4109], ["Si", 0.6225, 0.3692, 0.4105], ["Ge", 0.8849, 0.1222, 0.4097], ["Si", 0.6166, 0.8684, 0.4102], ["Ge", 0.8821, 0.6234, 0.4097], ["Si", 0.0037, 0.2478, 0.3631], ["Ge", 0.2458, 0.0, 0.3657], ["Si", 0.0033, 0.747, 0.3635], ["Ge", 0.2465, 0.5026, 0.3643], ["Si", 0.5027, 0.2447, 0.3648], ["Ge", 0.7444, 0.0004, 0.3656], ["Si", 0.5015, 0.7466, 0.3636], ["Ge", 0.7453, 0.5002, 0.365], ["Si", 0.1223, 0.125, 0.3186], ["Ge", 0.3778, 0.375, 0.3186], ["Si", 0.1223, 0.625, 0.3186], ["Ge", 0.3778, 0.875, 0.3186], ["Si", 0.6223, 0.125, 0.3186], ["Ge", 0.8778, 0.375, 0.3186], ["Si", 0.6223, 0.625, 0.3186], ["Ge", 0.8778, 0.875, 0.3186], ["Si", 0.0027, 0.0, 0.2731], ["Ge", 0.2472, 0.25, 0.2731], ["Si", 0.0027, 0.5, 0.2731], ["Ge", 0.2472, 0.75, 0.2731], ["Si", 0.5027, 0.0, 0.2731], ["Ge", 0.7472, 0.25, 0.2731], ["Si", 0.5027, 0.5, 0.2731], ["Ge", 0.7472, 0.75, 0.2731], ["Si", 0.1223, 0.375, 0.2276], ["Ge", 0.3778, 0.125, 0.2276], ["Si", 0.1223, 0.875, 0.2276], ["Ge", 0.3778, 0.625, 0.2276], ["Si", 0.6223, 0.375, 0.2276], ["Ge", 0.8778, 0.125, 0.2276], ["Si", 0.6223, 0.875, 0.2276], ["Ge", 0.8778, 0.625, 0.2276], ["Si", 0.0027, 0.25, 0.1821], ["Ge", 0.2472, 0.0, 0.1821], ["Si", 0.0027, 0.75, 0.1821], ["Ge", 0.2472, 0.5, 0.1821], ["Si", 0.5027, 0.25, 0.1821], ["Ge", 0.7472, 0.0, 0.1821], ["Si", 0.5027, 0.75, 0.1821], ["Ge", 0.7472, 0.5, 0.1821], ["Si", 0.1223, 0.125, 0.1366], ["Ge", 0.3778, 0.375, 0.1366], ["Si", 0.1223, 0.625, 0.1366], ["Ge", 0.3778, 0.875, 0.1366], ["Si", 0.6223, 0.125, 0.1366], ["Ge", 0.8778, 0.375, 0.1366], ["Si", 0.6223, 0.625, 0.1366], ["Ge", 0.8778, 0.875, 0.1366], ["Si", 0.003, 0.0017, 0.0915], ["Ge", 0.2447, 0.2534, 0.0879], ["Si", 0.0017, 0.4999, 0.0889], ["Ge", 0.2496, 0.7518, 0.0911], ["Si", 0.4957, 0.0085, 0.0919], ["Ge", 0.7426, 0.2514, 0.0936], ["Si", 0.5023, 0.5015, 0.0902], ["Ge", 0.75, 0.7474, 0.0899], ["Si", 0.1118, 0.3692, 0.0399], ["Ge", 0.3855, 0.1398, 0.0407], ["Si", 0.1254, 0.8804, 0.0455], ["Ge", 0.3835, 0.6307, 0.0446], ["Si", 0.6194, 0.3702, 0.0457], ["Ge", 0.877, 0.1316, 0.0504], ["Si", 0.6158, 0.8787, 0.0508], ["Ge", 0.8843, 0.6295, 0.0407], ["Si", 0.9635, 0.2555, 0.9958], ["Ge", 0.27, 0.9931, 0.9997], ["Si", 0.0359, 0.7386, 0.9992], ["Ge", 0.2353, 0.5186, 0.0032], ["Si", 0.5346, 0.236, 0.992], ["Ge", 0.7287, 0.0199, 0.0102], ["Si", 0.4865, 0.7829, 0.0024], ["Ge", 0.7685, 0.4703, 0.0039], ["O", 0.99, 0.7518, 0.5556], ["O", 0.6459, 0.4638, 0.7241], ["Zr", 0.9354, 0.9142, 0.8204], ["Zr", 0.2355, 0.3554, 0.7146], ["O", 0.9839, 0.7445, 0.8399], ["O", 0.373, 0.8781, 0.478], ["O", 0.229, 0.4857, 0.572], ["O", 0.2905, 0.0276, 0.555], ["Zr", 0.6553, 0.5855, 0.5443], ["O", 0.5006, 0.2758, 0.9409], ["O", 0.7493, 0.1858, 0.5995], ["O", 0.6784, 0.5149, 0.9593], ["O", 0.0618, 0.5922, 0.896], ["O", 0.3116, 0.8796, 0.7257], ["O", 0.1931, 0.1904, 0.6066], ["O", 0.3495, 0.4821, 0.7432], ["O", 0.0664, 0.5384, 0.8001], ["O", 0.0553, 0.003, 0.5905], ["O", 0.9871, 0.1552, 0.9579], ["O", 0.0912, 0.91, 0.6714], ["Zr", 0.0765, 0.0918, 0.6533], ["O", 0.3199, 0.4693, 0.836], ["Zr", 0.391, 0.1181, 0.6038], ["O", 0.9136, 0.5246, 0.7087], ["Zr", 0.2744, 0.9015, 0.7938], ["O", 0.9046, 0.7669, 0.6459], ["O", 0.2946, 0.0764, 0.7692], ["O", 0.8812, 0.3848, 0.4693], ["O", 0.2073, 0.3274, 0.8891], ["O", 0.7599, 0.9809, 0.7145], ["O", 0.5118, 0.1483, 0.6648], ["O", 0.8263, 0.5681, 0.7943], ["Zr", 0.6064, 0.189, 0.8832], ["Zr", 0.0945, 0.7648, 0.898], ["O", 0.7951, 0.9496, 0.9646], ["O", 0.1378, 0.6406, 0.9846], ["O", 0.7984, 0.4258, 0.6475], ["O", 0.4996, 0.5834, 0.586], ["O", 0.3967, 0.6822, 0.6684], ["O", 0.5171, 0.7113, 0.7619], ["O", 0.8304, 0.3073, 0.7682], ["O", 0.5586, 0.0222, 0.4968], ["O", 0.7486, 0.4412, 0.5539], ["O", 0.2266, 0.7237, 0.5114], ["Zr", 0.7962, 0.6211, 0.6634], ["Zr", 0.1174, 0.1392, 0.7643], ["O", 0.6229, 0.6673, 0.6831], ["O", 0.2333, 0.4183, 0.6532], ["Hf", 0.4177, 0.3403, 0.7935], ["O", 0.8578, 0.0791, 0.7993], ["O", 0.9533, 0.394, 0.8582], ["Hf", 0.121, 0.125, 0.5437], ["O", 0.1083, 0.9766, 0.8002], ["O", 0.9845, 0.2712, 0.6481], ["Zr", 0.6318, 0.9122, 0.8498], ["Zr", 0.1184, 0.365, 0.6031], ["O", 0.2641, 0.0297, 0.9422], ["Zr", 0.3022, 0.8462, 0.556], ["O", 0.2698, 0.7849, 0.9023], ["O", 0.706, 0.6746, 0.6046], ["Zr", 0.6798, 0.0755, 0.5419], ["O", 0.2924, 0.7269, 0.8094], ["Zr", 0.3869, 0.4591, 0.6091], ["O", 0.0026, 0.8097, 0.9539], ["O", 0.802, 0.1559, 0.891], ["O", 0.6084, 0.8921, 0.6594], ["O", 0.7025, 0.8891, 0.7889], ["Zr", 0.3774, 0.9257, 0.9088], ["Zr", 0.0955, 0.6142, 0.5504], ["O", 0.0596, 0.3277, 0.7301], ["Zr", 0.9862, 0.6393, 0.7555], ["O", 0.4184, 0.296, 0.5916], ["O", 0.0419, 0.0245, 0.498], ["Hf", 0.8937, 0.3414, 0.7026], ["O", 0.0257, 0.9465, 0.8808], ["O", 0.4649, 0.8261, 0.5748], ["Zr", 0.7044, 0.4357, 0.7878], ["Zr", 0.3671, 0.3905, 0.9022], ["O", 0.9984, 0.0758, 0.7177], ["Hf", 0.4865, 0.5778, 0.717], ["O", 0.8692, 0.3595, 0.98], ["O", 0.7058, 0.3318, 0.8449], ["O", 0.2184, 0.7579, 0.6043], ["O", 0.6387, 0.1353, 0.9828], ["O", 0.5512, 0.0159, 0.9016], ["O", 0.4812, 0.4397, 0.6667], ["Zr", 0.9182, 0.5748, 0.8562], ["O", 0.748, 0.2079, 0.5061], ["O", 0.5433, 0.5286, 0.4971], ["Zr", 0.9023, 0.0216, 0.9217], ["O", 0.4803, 0.5392, 0.8875], ["O", 0.5581, 0.0603, 0.5904], ["Zr", 0.5665, 0.3029, 0.6987], ["O", 0.7691, 0.6318, 0.8837], ["O", 0.2085, 0.1675, 0.6976], ["O", 0.5894, 0.2668, 0.7669], ["O", 0.7277, 0.7061, 0.505], ["O", 0.314, 0.4661, 0.9573], ["O", 0.8054, 0.7422, 0.7179], ["Zr", 0.2267, 0.7849, 0.6752], ["Hf", 0.4309, 0.6308, 0.8274], ["Zr", 0.5408, 0.742, 0.6256], ["O", 0.5288, 0.4924, 0.7983], ["O", 0.4006, 0.261, 0.7269], ["O", 0.2371, 0.3009, 0.7844], ["O", 0.731, 0.2078, 0.6954], ["O", 0.3857, 0.8796, 0.9846], ["O", 0.2096, 0.2301, 0.5037], ["Hf", 0.9231, 0.8797, 0.5926], ["O", 0.5416, 0.0046, 0.7399], ["Hf", 0.8463, 0.3376, 0.5903], ["O", 0.0498, 0.5403, 0.4944], ["Zr", 0.6938, 0.0636, 0.6485], ["O", 0.122, 0.6802, 0.7102], ["Zr", 0.6165, 0.6266, 0.9154], ["Zr", 0.1364, 0.3866, 0.8343], ["Zr", 0.6957, 0.0978, 0.7641], ["O", 0.8788, 0.0086, 0.6452], ["O", 0.3244, 0.999, 0.6489], ["O", 0.5389, 0.7545, 0.8614], ["O", 0.3778, 0.9519, 0.8442], ["Zr", 0.3799, 0.0587, 0.71], ["O", 0.0492, 0.2209, 0.8189], ["O", 0.9705, 0.8286, 0.7607], ["O", 0.4604, 0.2725, 0.8541], ["Zr", 0.8716, 0.2431, 0.8361], ["O", 0.7979, 0.9167, 0.8712], ["O", 0.0023, 0.2611, 0.5612], ["O", 0.8645, 0.8887, 0.4691], ["Hf", 0.9198, 0.8931, 0.7002], ["O", 0.5519, 0.7528, 0.9563], ["O", 0.7784, 0.9438, 0.5647], ["O", 0.625, 0.0916, 0.8269], ["O", 0.3753, 0.3808, 0.4696], ["Zr", 0.6379, 0.8302, 0.7284], ["O", 0.993, 0.4908, 0.5902]]}, "definitions": "The barrier for holes is the channel's valence edge less the insulator's, and that for electrons is the insulator's conduction edge less the channel's. By our own rule, the glass's valence edge passes over one filled level for every 20 anions, which in oxides usually puts it 0.2 to 0.7 eV under the highest, and with nitrogen can put it further. Its conduction edge passes over up to as many empty levels that are spread over fewer than ten atoms.", "run_times": ["r²SCAN and HSE06 on the channel's crystal in our DFT code (8 atoms): 40 s on 16 vCPUs (AMD EPYC).", "melt, quench and vibrations of the glass with PET-MAD, 6 runs (105 atoms): 776 to 2,480 s each on 4 vCPUs (AMD EPYC, Intel Xeon).", "r²SCAN relaxation of the glass in our DFT code, 6 runs (105 atoms): 126 to 591 s each on 16 vCPUs (AMD EPYC, Intel Xeon).", "levels of the glass in our DFT code, once with HSE06 and twice with dielectric-dependent PBE0, 6 runs (105 atoms): 230 to 538 s each on 16 vCPUs (AMD EPYC, Intel Xeon).", "melt and quench of the insulator on the channel with PET-MAD, 10 runs (224 atoms): 1,192 to 1,478 s each on 16 vCPUs (AMD EPYC).", "r²SCAN relaxation of the stack in our DFT code, 10 runs (224 atoms): 234 to 833 s each on 16 vCPUs (AMD EPYC, Intel Xeon)."]}